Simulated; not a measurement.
{"formula": "BaAc2BeS5", "space_group": "I4/mcm", "property": "effective masses", "method": {"name": "r²SCAN without spin–orbit coupling or phonons, as the bare bands' conductivity masses, averaged over each edge's carriers at 300 K", "program": "The DFT code and BoltzTraP2 26.3.1", "known_error": "In our tests against HSE06 with spin–orbit coupling, r²SCAN's mean masses were 8% off for the electrons of 12 semiconductors and 13% off for the holes of nine, which were mostly too light."}, "notes": ["A carrier's mass is the harmonic mean over directions.", "The distance to the next band is the least at one k-point, among the states within 0.1 eV of the edge.", "Spin–orbit coupling on its heavy atoms can change the masses markedly.", "Spin–orbit coupling splits a degenerate valence top, and can make the holes' density-of-states mass lighter.", "Coordinates of k are in the reciprocal axes of the conventional cell.", "The remaining notes are on the crystal's structure and ground state.", "The gap in r²SCAN is typically 20 to 30% too narrow, by our tests."], "structure": {"cell": {"a": 8.211, "c": 13.153}, "sites": [["Ba", "4a", 0, 0, 0.25], ["Be", "4b", 0, 0.5, 0.25], ["Ac", "8h", 0.1654, 0.6654, 0], ["S", "4c", 0, 0, 0], ["S", "16l", 0.1404, 0.6404, 0.3537]], "relaxed_in": "r²SCAN", "starting_structure": "a calculated one from the Alexandria database"}, "values": {"electron_mass_mₑ": 0.64, "electron_masses_by_direction_mₑ": {"in the ab plane": 0.47, "along c": 2.3}, "electron_density_of_states_mass_mₑ": 0.7, "effective_density_of_conduction_states_at_300_K_per_cm3": 1.5e+19, "conduction_bottom_at": "zone-boundary point k = (0, 0, 1)", "distance_to_the_next_conduction_band_eV": 0.27, "hole_mass_mₑ": 0.88, "hole_masses_by_direction_mₑ": {"in the ab plane": 0.83, "along c": 0.98}, "hole_density_of_states_mass_mₑ": 1.6, "effective_density_of_valence_states_at_300_K_per_cm3": 4.9e+19, "valence_top_at": "Γ", "distance_to_the_next_valence_band_eV": 0.0}, "ground_state": {"method": "r²SCAN", "program": "dft", "energy_above_hull_meV_per_atom": 0, "magnetic_order": "none"}, "notes_on_the_results": {"notes": ["Two bands meet at the valence top, to within 5 meV."]}, "run_times": {"this_property": ["r²SCAN single point with band energies (18 atoms, 3×3×3 k-mesh, bands at 18 k-points): 38 s on 4 vCPUs (Intel Xeon).", "r²SCAN single point with band energies, 5 runs (18 atoms, 3×3×3 k-mesh): from 30 s (bands at 104 k-points) to 1.9 min (bands at 320 k-points) on 16 vCPUs (Intel Xeon), summing to 5.9 min.", "BoltzTraP2, band interpolation and Boltzmann transport (18 atoms, 7 bands, 426 irreducible k-points): 10 s on 4 vCPUs (AMD EPYC).", "Together these used 97 vCPU-minutes."]}}